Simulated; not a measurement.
{"formula": "CuFeS2", "space_group": "I-42d", "property": "a magnetic insulator's quasiparticle gap, and each spin's band edges", "method": {"name": "spin-polarised G₀W₀, starting from the crystal as relaxed in r²SCAN", "program": "VASP 6.6.1; our DFT code", "settings": {"start": "r²SCAN+U"}, "as_run": ["The shifts are those of like states in self-consistent r²SCAN+U, at the edges' k-points and others near them in energy. That run has a U of 4 eV, starts from the collinear filling of the d orbitals, and tries no other."], "by_quantity": ["band gap, least direct gap: G₀W₀ from r²SCAN+U", "band gap: G₀W₀ from r²SCAN+U with spin–orbit coupling"], "spin_orbit_shift_from": {"band gap": "r²SCAN+U"}, "in_general": "One step of many-body perturbation theory corrects each spin's band edges, in the ground state's magnetic order. Multiplets and phonons are left out, as is spin–orbit coupling unless named. Against 15 magnets' measured, mostly optical gaps, G₀W₀ from r²SCAN missed by 0.35 eV on average. From HSE06 it was near for Mn²⁺, and otherwise 0.8–1.8 eV too wide. In one more, nearly gapless in r²SCAN, both were far too narrow. VASP calculates every self-energy. Our own scripts extrapolate its results in mesh and basis, carry the basis's effect from state to state by a fit, interpolate between k-points, and add spin–orbit shifts from r²SCAN+U, or else PBEsol+U.", "caveats": ["In tests on several magnets, a second GW code with other pseudopotentials gave gaps up to 0.6 eV wider or narrower, which the stated numerical error doesn't cover.", "Iron's U was chosen here to suit measured enthalpies, one measured voltage and the measured band gap of Fe₂O₃."]}, "structure": {"cell": {"a": 5.262, "c": 10.398}, "sites": [["Cu", "4a", 0, 0, 0], ["Fe", "4b", 0, 0, 0.5], ["S", "8d", 0.2548, 0.25, 0.125]], "relaxed_in": "r²SCAN", "starting_structure": "a measured one from the Crystallography Open Database"}, "values": {"band_gap_by_G₀W₀_from_r²SCAN+U_in_eV": 1.13, "least_direct_gap_within_one_spin_by_G₀W₀_from_r²SCAN+U_in_eV": 1.32, "splitting_of_the_conduction_edge_between_the_spins_by_G₀W₀_from_r²SCAN+U_in_eV": 0, "splitting_of_the_valence_edge_between_the_spins_by_G₀W₀_from_r²SCAN+U_in_eV": 0, "edges_in_opposite_spins_by_G₀W₀_from_r²SCAN+U": false, "band_gap_of_the_r²SCAN+U_run_from_which_G₀W₀_starts_in_eV": 1.08, "margin_from_the_conduction_edge_up_to_the_lowest_empty_d_level_by_G₀W₀_from_r²SCAN+U_in_eV": 0, "band_gap_by_G₀W₀_from_r²SCAN+U_with_spin–orbit_coupling_in_eV": 1.11, "splitting_of_the_conduction_edge_between_the_spins_by_G₀W₀_from_r²SCAN+U_with_spin–orbit_coupling_in_eV": 0, "margin_from_the_conduction_edge_up_to_the_lowest_empty_d_level_by_G₀W₀_from_r²SCAN+U_with_spin–orbit_coupling_in_eV": 0}, "notes_on_the_results": {"notes": ["G₀W₀ from r²SCAN+U, by VASP, on its structure and magnetic order from r²SCAN, with the screening's full dependence on frequency and without spin–orbit coupling or phonons. The start has a U of 3.5 eV on Fe, on which the result depends. G₀W₀'s self-energy takes that term's place.", "Band gap by G₀W₀: 1.13 eV, indirect, from the zone-boundary point k = (0.5, 0.5, 0) to the zone-boundary point k = (0, 0, 1). The least direct gap is 1.32 eV, at the zone-boundary point k = (0.5, 0.5, 0). Here k is in the reciprocal axes of the conventional cell.", "By their charge within the atoms' spheres, the states at the top are 45% Cu d and 27% S p, and those at the bottom 72% Fe d. In these runs r²SCAN+U's own gap is 1.08 eV, and these two states lie 1.14 eV apart in it. The electrons' permittivity ε∞, in the RPA on r²SCAN+U's orbitals, is 11.6 on the finest mesh, and 12.3 on the one before. The quasiparticles' weights Z are 0.67 at the top and 0.62 at the bottom.", "Convergence: meshes of 8 and 16 k-points, with the screening and the empty bands cut off at 100 eV, put the two edge states 1.47 eV apart. Extrapolating the mesh changes that by +0.01 eV, and extrapolating the basis by −0.36 eV. These steps are numerical, and only their sum is G₀W₀'s gap. The basis's effect was found on a coarse mesh, with cutoffs of up to 380 eV, and carried to these states by a fit on their orbitals. The gap's numerical error is about ±0.07 eV, mostly from the basis.", "With spin–orbit coupling and the spins along c, the gap is 1.11 eV. The shifts are those of like states in self-consistent r²SCAN+U, at the edges' k-points and others near them in energy. That run has a U of 4 eV, starts from the collinear filling of the d orbitals, and tries no other."], "on_the_method": {"caveats": ["The gap's numerical error is about ±0.07 eV, mostly from the basis."], "uncertainty_of_the_calculation": {"band gap": "0.07 eV"}}}, "run_times": {"this_calculation": ["Our DFT code, r²SCAN single point with band energies (8 atoms, 245 k-points, bands at 1 k-point, spin-polarised): 63 s on 4 vCPUs (Intel Xeon)."]}}